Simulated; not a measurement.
{"formula": "Mn5Ru6Ga", "space_group": "Cmmm", "property": "plasma frequency and Fermi velocity", "method": {"name": "r²SCAN", "program": "The DFT code and BoltzTraP2 26.3.1", "known_error": "In our tests on 28 metals, its plasma frequencies missed the measured ones by 13% in the median and were mostly too high, most of all in the magnets Fe and FeSn, at 1.7 and 2.6 times the measured."}, "notes": ["BoltzTraP2 interpolated the bands from 4048 irreducible k-points. The sums over the Fermi surface are at 300 K, without spin–orbit coupling. The plasma frequency is Drude's, unscreened. All electrons are taken to have one mean free path λ, which isn't calculated. Correlations that make electrons heavier are left out.", "These are the figures of the magnetic order that is given, and can change much with that order.", "The remaining notes are on the crystal's structure and ground state.", "r²SCAN can give a metal moments that are too large, or that the real one lacks, and can choose the wrong order.", "r²SCAN's large moments on Mn made several metals' volumes over 5% too large in our tests."], "values": {"plasma_frequency_eV": 4.17, "rms_fermi_velocity_1e5_m_per_s": 4.14, "resistivity_times_mean_free_path_1e-16_ohm_m2": 12.7, "lowest_plasma_frequency_eV": 4.02, "highest_plasma_frequency_eV": 4.27, "resistivity_times_mean_free_path_along_best_axis_1e-16_ohm_m2": 12.0, "resistivity_times_mean_free_path_along_worst_axis_1e-16_ohm_m2": 14.1, "spin_polarisation_of_current_percent": 34}, "structure": {"cell": {"a": 4.228, "b": 12.676, "c": 5.998}, "sites": [["Mn", "2a", 0, 0, 0], ["Mn", "4i", 0, 0.3323, 0], ["Mn", "4j", 0, 0.3336, 0.5], ["Ru", "4l", 0, 0.5, 0.2465], ["Ru", "8n", 0, 0.167, 0.2487], ["Ga", "2d", 0, 0, 0.5]], "relaxed_in": "r²SCAN", "starting_structure": "a calculated one from the Alexandria database"}, "ground_state": {"method": "r²SCAN", "program": "dft", "energy_above_hull_meV_per_atom": 12, "magnetic_order": "ferromagnetic"}, "notes_on_the_results": {"notes": ["The plasma frequency is 4.27 eV along a, 4.21 along c and 4.02 along b, with a root mean square of 4.17.", "The resistivity times λ is 12.0 × 10⁻¹⁶ Ω m² along c, 12.4 along a and 14.1 along b, with a harmonic mean of 12.7.", "The mean plasma frequency is 3.41 eV for the majority spin and 2.40 eV for the minority spin, which add in squares. In these sums the two spins have 0.36 and 0.16 states per eV and atom, with root-mean-square velocities of 4.06 and 4.30 × 10⁵ m/s. With one relaxation time, the current's spin polarisation is 34%, in favour of the majority spin."]}, "run_times": {"this_property": ["r²SCAN single point with band energies, 23 runs (12 atoms, 540 k-points, spin-polarised): from 20 s (bands at 303 k-points) to 69 s (bands at 382 k-points) on 16 vCPUs, summing to 17 min.", "BoltzTraP2, band interpolation and Boltzmann transport, 4 runs (12 atoms, 16 bands): from 6 s (99 irreducible k-points) to 27 s (1,530 irreducible k-points) on 4 vCPUs (Intel Xeon), summing to 48 s.", "BoltzTraP2, band interpolation and Boltzmann transport (12 atoms, 16 bands, 4,048 irreducible k-points): 57 s on 32 vCPUs (AMD EPYC).", "Together these used 5.1 vCPU-hours."]}}